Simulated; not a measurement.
{"material": "amorphous Ta₅₀Zr₃₀La₂₀ oxide", "family": "optical oxide films and glasses", "design": {"base": "Ta", "second": "Zr", "second_percent": 30, "third": "La", "third_percent": 20, "fourth": null, "fourth_percent": 0}, "nominal_atomic_percent": {"La": 6.35, "O": 68.25, "Ta": 15.87, "Zr": 9.52}, "method": "One cell of this glass, which learned potentials quenched from the melt and DFT then relaxed. One cell's values scatter about the glass's. Springs kept the hot anions from pairing. So fast a quench leaves more disorder than a real glass has, and the composition may really crystallise or unmix. VASP then calculated the cells in r²SCAN+rVV10 at one k-point, without spin. A cell counts as relaxed if no force is over 0.15 eV/Å. A learned potential proposes how the ions follow a strain or a field, and directions in which it slides are pinned. That can leave one cell's modulus a fifth too high. The moduli are Voigt's averages, an upper bound. Neighbours are counted within 1.32 times the cation's usual distance to its three nearest anions, and their means are over the cations. The mean bond length averages each kind of bond's median. The formation energy is from the elements' crystals and molecules, whose runs had their own cutoff and k-meshes, with no correction. The electrons' responses are plain r²SCAN's. The spectrum is of independent electrons on a finer mesh, with the empty bands raised by HSE06's shift. Tauc's line is fitted where α is 30,000 to 200,000 per cm, and no gap is given where it ends well below the cells' lowest transitions. The index is at 633 nm, from ε∞ in a finite field, with that spectrum's dispersion.", "check_against_measurements": {"summary": "Against measurements on dense films and bulk glasses of oxides and oxynitrides, this method's mean error, and its root-mean-square error in a change, were: density 1% low and 5% (45 cases); Young's modulus 18% low and 21% (29 cases); index 1% high and 3% (34 cases); dielectric constant κ 3% low and 37% (76 cases); Tauc gap 13% low and 23% (31 cases, and 1 with no value). Over amorphous materials of all sorts, they were 1% high and 2% for 50 bond lengths, and 1% high and 13% for 53 coordination numbers. No formation energy or thermal conductivity was compared.", "properties": {"density": {"bar": "met", "least_change_taken_as_resolved": "12%"}, "Young's modulus": {"bar": "missed, with an error in a change of 21% (23% among films), against a bar of 11% and 64% for predicting no change", "least_change_taken_as_resolved": "26%"}, "refractive index": {"bar": "missed, with an error in a change of 4.1% among films, against a bar of 3.5% and 19% for predicting no change", "least_change_taken_as_resolved": "7%"}, "dielectric constant κ": {"bar": "missed, with an error in a change of 37% (45% among films), against a bar of 15% and 90% for predicting no change", "least_change_taken_as_resolved": "57%"}, "Tauc gap": {"bar": "missed, with an error in a change of 23%, against a bar of 9% and 39% for predicting no change", "least_change_taken_as_resolved": "26%"}, "mean bond length": {"bar": "missed, with an error in a change of 2.7% among films, against a bar of 2% and 22% for predicting no change", "least_change_taken_as_resolved": "4%"}, "mean coordination number": {"bar": "missed, with an error in a change of 13% (15% among films), against a bar of 10% and 69% for predicting no change", "least_change_taken_as_resolved": "17%"}}}, "known_limit": "In the comparison with measurements, five of nine films with much La or Zr had a calculated κ of 1.6 to 1.8 times the measured one, though two of LaLuO₃ had a third too little. So a rise in κ that comes from adding either may not be real.", "atoms_in_the_cell": {"La": 6, "O": 67, "Ta": 16, "Zr": 9}, "density_g_per_cm3": 6.869, "youngs_modulus_gpa": 95.37, "mean_coordination": 6.194, "mean_bond_length_angstrom": 2.13, "formation_energy_ev_per_atom": -3.361, "bulk_modulus_gpa": 66.58, "shear_modulus_gpa": 37.807, "failures": [], "structure_from_the_learned_potential": {"cubic_cell_side_angstrom": 11.152, "positions_angstrom": {"La": [[5.414, 10.655, 4.863], [6.644, 4.369, 9.939], [0.078, 2.943, 7.339], [10.634, 10.545, 8.445], [10.128, 10.57, 1.568], [3.049, 4.038, 3.916]], "O": [[4.974, 10.039, 2.576], [7.756, 10.633, 6.708], [1.027, 4.611, 5.448], [1.59, 1.961, 3.675], [9.546, 8.878, 3.527], [2.875, 2.25, 10.94], [2.647, 10.65, 0.863], [10.389, 5.904, 0.336], [8.53, 6.728, 2.191], [7.7, 3.359, 3.768], [10.739, 1.923, 5.396], [4.798, 10.136, 7.253], [10.203, 3.732, 3.259], [3.934, 6.054, 4.352], [8.982, 8.223, 6.325], [4.294, 3.768, 6.007], [6.594, 0.072, 8.944], [10.51, 10.426, 5.845], [7.517, 5.812, 8.484], [5.323, 3.595, 0.76], [10.322, 1.191, 3.049], [2.982, 11.07, 5.387], [1.101, 6.176, 7.912], [7.844, 9.749, 1.342], [1.521, 7.486, 10.097], [0.679, 7.682, 5.207], [3.723, 8.311, 0.726], [6.02, 7.52, 2.251], [10.201, 3.383, 0.836], [7.833, 4.422, 1.337], [3.769, 6.475, 7.078], [9.221, 0.308, 10.731], [4.693, 8.334, 4.693], [9.424, 1.398, 8.193], [1.688, 4.955, 10.411], [4.319, 4.345, 9.508], [6.189, 3.226, 7.821], [2.829, 10.957, 9.335], [2.192, 3.57, 7.869], [7.21, 9.116, 4.272], [1.802, 3.748, 1.792], [3.916, 1.49, 7.763], [6.386, 5.548, 5.497], [0.433, 1.494, 9.485], [10.352, 4.179, 9.295], [5.276, 3.093, 3.538], [0.57, 10.163, 10.616], [0.497, 1.259, 0.905], [5.938, 9.594, 10.665], [0.736, 10.034, 3.505], [4.517, 8.192, 9.122], [8.315, 0.465, 4.354], [6.119, 1.476, 5.915], [9.756, 5.765, 6.682], [2.08, 9.193, 7.562], [1.212, 0.624, 7.072], [2.06, 7.902, 2.606], [6.258, 7.918, 7.088], [10.848, 6.232, 3.067], [5.217, 0.692, 0.413], [3.706, 5.554, 1.745], [8.356, 2.763, 6.105], [11.057, 8.424, 1.415], [7.721, 2.299, 9.984], [7.85, 8.713, 8.892], [10.073, 7.197, 8.995], [7.391, 1.546, 1.571]], "Ta": [[0.13, 5.76, 9.819], [0.326, 6.118, 6.186], [1.847, 0.755, 10.627], [0.377, 2.594, 2.261], [8.546, 7.202, 7.91], [5.986, 9.273, 8.589], [8.789, 9.845, 5.355], [3.987, 3.343, 7.828], [7.637, 8.35, 2.571], [9.139, 2.147, 4.383], [6.597, 3.123, 2.074], [0.279, 8.07, 3.334], [9.63, 5.183, 1.912], [5.116, 6.889, 5.838], [4.534, 10.121, 0.829], [2.994, 10.975, 7.347]], "Zr": [[0.96, 0.342, 4.855], [3.285, 4.207, 0.266], [1.684, 8.712, 0.513], [7.096, 0.273, 10.953], [7.394, 1.473, 7.617], [6.341, 3.459, 5.442], [4.059, 7.298, 2.721], [9.767, 2.226, 10.32], [2.756, 7.582, 8.425]]}}, "structure_relaxed_by_dft": {"cubic_cell_side_angstrom": 11.076, "positions_angstrom": {"La": [[5.337, 10.629, 4.761], [6.623, 4.356, 9.93], [0.067, 2.941, 7.31], [10.376, 10.381, 8.399], [10.029, 10.491, 1.553], [3.008, 4.024, 3.88]], "O": [[4.822, 9.691, 2.539], [7.741, 10.549, 6.749], [0.996, 4.579, 5.387], [1.63, 1.949, 3.597], [9.46, 8.859, 3.514], [2.835, 2.211, 10.899], [2.567, 10.55, 0.889], [10.485, 5.857, 0.414], [8.565, 6.797, 2.019], [7.652, 3.353, 3.77], [10.709, 1.952, 5.354], [4.829, 10.1, 7.128], [10.134, 3.691, 3.266], [4.071, 5.984, 4.28], [9.095, 8.208, 6.316], [4.269, 3.734, 5.939], [6.489, 0.127, 8.911], [10.437, 10.412, 5.757], [7.349, 5.801, 8.445], [5.288, 3.564, 0.765], [10.296, 1.151, 3.075], [3.004, 11.047, 5.337], [0.965, 6.159, 7.734], [7.709, 9.742, 1.375], [1.425, 7.446, 9.94], [0.76, 7.712, 5.213], [3.654, 8.194, 0.603], [6.033, 7.334, 2.227], [10.081, 3.391, 0.86], [7.776, 4.454, 1.411], [3.836, 6.301, 7.055], [9.134, 0.227, 10.605], [4.601, 8.298, 4.736], [9.36, 1.386, 8.159], [1.735, 4.96, 10.226], [4.313, 4.352, 9.46], [6.161, 3.239, 7.753], [2.918, 10.826, 9.315], [2.176, 3.594, 7.803], [7.124, 9.0, 4.3], [1.735, 3.774, 1.76], [3.889, 1.505, 7.764], [6.455, 5.527, 5.47], [0.453, 1.469, 9.372], [10.244, 4.128, 9.284], [5.231, 3.011, 3.531], [0.546, 10.07, 10.497], [0.376, 1.284, 0.802], [5.878, 9.534, 10.561], [0.771, 9.978, 3.463], [4.498, 8.158, 8.951], [8.226, 0.45, 4.32], [6.099, 1.452, 5.884], [9.552, 5.689, 6.626], [2.164, 9.092, 7.467], [1.226, 0.595, 7.029], [2.03, 7.782, 2.568], [6.36, 7.855, 7.022], [10.656, 6.209, 3.301], [5.185, 0.663, 0.596], [3.66, 5.541, 1.723], [8.331, 2.743, 6.083], [10.947, 8.357, 1.43], [7.684, 2.276, 9.96], [7.867, 8.732, 8.823], [9.905, 7.1, 8.986], [7.435, 1.553, 1.582]], "Ta": [[0.112, 5.743, 9.721], [0.176, 6.088, 6.004], [1.828, 0.713, 10.519], [0.355, 2.574, 2.225], [8.417, 7.134, 7.804], [5.989, 9.255, 8.483], [8.72, 9.793, 5.31], [3.974, 3.363, 7.782], [7.577, 8.301, 2.562], [9.082, 2.144, 4.37], [6.549, 3.096, 2.085], [0.304, 8.063, 3.361], [9.582, 5.186, 1.934], [5.131, 6.82, 5.799], [4.449, 9.997, 0.781], [2.993, 10.895, 7.311]], "Zr": [[0.981, 0.374, 4.823], [3.244, 4.201, 0.26], [1.621, 8.604, 0.474], [7.035, 0.29, 10.913], [7.338, 1.473, 7.593], [6.3, 3.448, 5.433], [4.072, 7.304, 2.708], [9.751, 2.184, 10.285], [2.742, 7.45, 8.328]]}}, "run_times": ["melt and quench on the learned potential PET-MAD-S 1.6 (with VASP's single points, to correct its pressure), 6 runs (97 to 101 atoms): 4,905 to 8,848 s each on 4 vCPUs (Intel Xeon).", "r²SCAN+rVV10 relaxation in VASP, 6 runs (97 to 101 atoms): 919 to 4,684 s each on 16 vCPUs (AMD EPYC, Intel Xeon).", "r²SCAN response to a field in VASP, 4 runs (97 to 101 atoms): 2,140 to 3,490 s each on 16 vCPUs (AMD EPYC, Intel Xeon).", "r²SCAN+rVV10 force constants in VASP, 4 runs (97 to 101 atoms): 705 to 1,678 s each on 16 vCPUs (AMD EPYC, Intel Xeon).", "r²SCAN+rVV10 elastic constants in VASP, 6 runs (97 to 101 atoms): 1,112 to 2,166 s each on 16 vCPUs (AMD EPYC, Intel Xeon).", "HSE06 levels in VASP, 4 runs (97 to 101 atoms): 347 to 577 s each on 16 vCPUs (AMD EPYC, Intel Xeon).", "r²SCAN optical spectrum in VASP, 4 runs (97 to 101 atoms): 668 to 1,876 s each on 16 vCPUs (AMD EPYC, Intel Xeon)."]}